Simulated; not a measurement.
{"formula": "C2H10As2N2O4", "space_group": "C2/c", "property": "point defect", "of": {"defect": "S on O's site", "site_is_one_of": [["O", "8f", 0.1612, 0.4979, 0.5163], ["O", "8f", 0.2008, 0.0973, 0.1981]]}, "method": {"name": "HSE06 supercell at one k-point, with the atoms held where r²SCAN+rVV10 left them after a search in PBEsol, and corrected for its size", "program": "VASP 6.6.1, with our DFT code for the band gap and the permittivities, and pydefect 0.10.1 for the correction", "known_error": "This sort of defect wasn't checked systematically, but donors' levels deeper than 0.1 eV were 0.3 eV from measured ones on average, and anion vacancies' 0.5 eV; it binds localised holes less deeply than our study in r²SCAN, by up to 2 eV in the widest gaps."}, "notes": ["Charges from +2 to −2 were calculated, in a supercell of 120 atoms whose images lie 11.3 Å apart. There, at one mean-value k-point, away from Γ, VASP relaxed 17 defect structures with PBEsol, and then, with r²SCAN+rVV10, the best at each charge that the defect held. A relaxation stops, often at its first step in the second functional, once it is predicted to gain under 4 meV more in the first or 8 meV in the second, and that gain is counted. One that runs out of steps may have up to 50 meV left. The size correction (after Kumagai and Oba) uses a static permittivity of 4.5 to 7.3 by axis.", "An electron that might trap itself beside it wasn't sought.", "The remaining notes are on the crystal's structure and ground state.", "The gap in r²SCAN+rVV10 is typically 20 to 30% too narrow, by our tests."], "caution": "Some of these results are doubtful; see the notes after them.", "values": {"stable_charges": null, "transition_levels": null}, "structure": {"cell": {"a": 17.807, "b": 4.656, "c": 12.819, "beta": 133.5}, "sites": [["C", "8f", 0.0412, 0.0017, 0.2473], ["H", "8f", 0.034, 0.1871, 0.6904], ["H", "8f", 0.0343, 0.193, 0.1918], ["H", "8f", 0.1514, 0.1834, 0.451], ["H", "8f", 0.1517, 0.1881, 0.9489], ["H", "8f", 0.2048, 0.0024, 0.401], ["As", "8f", 0.1661, 0.4746, 0.1547], ["O", "8f", 0.1612, 0.4979, 0.5163], ["O", "8f", 0.2008, 0.0973, 0.1981], ["N", "8f", 0.1438, -0.0003, 0.3956]], "relaxed_in": "r²SCAN+rVV10", "starting_structure": "a measured one from the Crystallography Open Database"}, "ground_state": {"method": "r²SCAN+rVV10", "program": "our DFT code", "energy_above_hull_meV_per_atom": 93, "magnetic_order": "none"}, "notes_on_the_results": {"notes": ["VASP then ran HSE06 on four of the defect's structures and on the perfect cell, with the atoms held. Those are the states that were stable in r²SCAN or might become so, and the hybrid hasn't tested any other charge. The valence-band top is the perfect cell's highest level, moved by r²SCAN's step from its k-point to the true top, and the gap of 4.8 eV is HSE06's by our DFT code.", "Its levels in HSE06 aren't settled, since the study in r²SCAN, with self-interaction taken out, traps a hole on it, and the hybrid binds it less than that study does, and by under 0.6 eV if at all, on a structure from that study.", "Counting from the valence-band top, the study from r²SCAN+rVV10's energies, in the same gap, has (+1/0) at 0.65 eV; (0/−1) at 3.69 eV; (−1/−2) at 4.12 eV. That study's energy at a charge of +1 isn't plain r²SCAN's, whose self-interaction tends to spread a carrier. The trapped hole's energy is taken from its orbital, as calculated in the same structure without that carrier. Not all of that study's levels are settled.", "These further numbers aren't settled. By HSE06's own states, at +1, 0, −1 and −2, (+1/0) lies 0.02 eV inside the valence band, (0/−1) lies 0.83 eV below the conduction-band bottom and (−1/−2) lies 0.56 eV below the conduction-band bottom."]}, "run_times": {"this_property": ["Our DFT code, r²SCAN single point (40 atoms, 24 k-points): 20 s on 4 vCPUs (AMD EPYC).", "Our DFT code, r²SCAN single point (40 atoms, 120 k-points): 12 s on 16 vCPUs (AMD EPYC).", "Our DFT code, r²SCAN single point with band energies, 3 runs (40 atoms, 24 k-points): from 8 s (bands at 22 k-points) to 10 s (bands at 64 k-points) on 16 vCPUs (AMD EPYC), summing to 27 s.", "Our DFT code, HSE06 single point with band energies (40 atoms, 24 k-points, bands at 3 k-points): 2.0 min on 16 vCPUs (AMD EPYC).", "Our DFT code, r²SCAN single point with band energies (40 atoms, 60 k-points, bands at 4 k-points): 7 s on 16 vCPUs (AMD EPYC).", "Our DFT code, r²SCAN DFPT Γ-point phonons, permittivity and Born charges with their ground state (40 atoms, 24 k-points, further k-points of its own for the field's response): 40 s on 16 vCPUs (AMD EPYC).", "pydefect, finite-size charge corrections, 31 runs: 2 to 6 s each on 4 vCPUs, summing to 87 s.", "Its runs, timed or not, include those on the perfect crystal, and the semilocal search for the defect's structures."]}}